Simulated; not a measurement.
{"series": "Scattering at one chosen face of each conductor, with one adsorbed Ta in the cell", "what_changes": "the conductor, and with it the face", "about": "These values are gathered from the members' own records, and the series may have further members that aren't given here. A pair of members is compared in the methods that have both. The methods disagree on it if two put it in opposite orders, each by more than any stated margin, and it's otherwise too close to tell if one is within that margin. Signs are counted likewise. A percentage is null where the mean size is within the margin. Agreement between methods doesn't show that they're right.", "quantities": [{"quantity": "the defect's cross-section, in Å²", "methods_and_checks": ["Plane-wave PAW DFT in the DFT code gave the probabilities with which the face reflects each Bloch state at the Fermi level of a half-infinite crystal into each other one. Boltzmann's equation then gave what that costs a current along the face, with the crystal's own band velocities and one mean free path for all states. Nothing is fitted. Structures were relaxed in r²SCAN (with rVV10 under a sheet), in cells about 1 nm wide, but for steps and ordered layers. A learned potential first relaxed any defects and roughness, and annealed or melted any cover that was laid at random, which may have ordered. All methods share those structures. Faces and their endings were chosen by their geometry, and not by their energies. drift_lost is 0 for a face that keeps every electron's velocity along it, and 1 for a diffuse one, and it passes 1 where electrons are turned back. One minus it is the specularity that gives a thick film the same resistivity under Fuchs' boundary condition on this crystal's own Fermi surface. That isn't the one that the free-electron formula would fit, nor the share that keeps its wavevector. The added resistivity times the thickness is for one such face on a film that is much thicker than the mean free path, and doesn't depend on that path. Both are means over the current's directions in the face, unless one is named. A point defect's cross-section is the rise in drift_lost over the flat bare face's, times the area for each defect. The atoms are frozen. Left out are roughness on scales beyond the cell, any conduction by surface states or by a covering layer itself, collisions while an electron lingers at the face, and a thin film's own quantised bands. This method missed its lab check. The main method differed from 14 measured rises in resistivity of thin single-crystal films, of 6 elemental metals, by a factor of 1.8 on average (all too low), with a guessed roughness or cover and the other face diffuse. In the one magnet it was over fourfold too low. It differed from 12 measured effects of covering or roughening a face by a factor of 2.0 on average, and on differences between one metal's covers did hardly better than predicting none. Nearly all of those measurements are from one laboratory. No compound has a firm check. Earlier calculations of scattering at faces missed too. For adsorbates in eight small cells, a cutoff of 570 eV, a thicker slab and a denser self-consistent mesh each moved drift_lost by at most 1.5%, four times the summed k-points by at most 3% (but one bare face's by 7%), and a deeper and finer relaxation by at most 6%. Cells 1.5 times as wide moved it by at most 3% for four rough faces and by +13% for an oxidised one, and raised four lone adsorbates' cross-sections by 0 to 23%. A smearing of 0.2 eV can itself change a face's reflections. Quantum wave packets, in tight-binding models fitted to DFT, were run on wide unrelaxed films 4 to 10 nm thick, with a lifetime of 15 fs. Their rise over the bulk's resistivity was the following multiple of this model's for the same finite film: 1.07 to 1.4 for rough Cu(111) and Cu(100), 1.4 to 1.6 for rough Rh(111), 1.6 to 2.4 for rough Mo(100), 0.8 to 0.9 for flat Cu(111), 1.2 to 1.3 for flat Rh(111), and 1.6 to 1.9 for flat Mo(100). On flat Cu(100) they gave a rise of 2 to 4%, where this model gives under 0.5%."], "members": [{"member": "Cu(111)", "note": "It has one in each 89 Å². Its own record has a doubt.", "r²SCAN": 47.2, "PBEsol": 45.9, "LAK": 47.5}, {"member": "Al(111)", "note": "It has one in each 111 Å².", "r²SCAN": 37.6, "PBEsol": 35.6, "LAK": 38.5}, {"member": "Co(0001)"}, {"member": "CoAl(110)"}, {"member": "CoSi2(111), ending in Si that lies 0.77 Å above the next layer, of Co", "note": "It has one in each 147 Å².", "r²SCAN": 49.2, "PBEsol": 49.2, "LAK": 48.5}, {"member": "CuAl2(110), ending in Al that lies 1.35 Å above the next layer, of Al (cut 1)", "note": "It has one in each 163 Å². Its own record has a doubt.", "r²SCAN": 37.6, "PBEsol": 35.1, "LAK": 37.6}, {"member": "Ir(111)", "note": "It has one in each 102 Å².", "r²SCAN": 22.5, "PBEsol": 20.1, "LAK": 25.6, "PBEsol+SOC": 22.4}, {"member": "IrAl(110)", "note": "It has one in each 101 Å². Its own record has a doubt."}, {"member": "Mo(110)", "note": "It has one in each 112 Å².", "r²SCAN": 36.2, "PBEsol": 36.5, "LAK": 37.0}, {"member": "NiAl(110)", "note": "It has one in each 93 Å².", "r²SCAN": 39.8, "PBEsol": 41.9, "LAK": 37.3}, {"member": "NiSi(010)", "note": "It has one in each 114 Å².", "r²SCAN": 59.3, "PBEsol": 58.2, "LAK": 58.9}, {"member": "NiSi2(111), ending in Si that lies 0.78 Å above the next layer, of Ni", "note": "It has one in each 151 Å².", "r²SCAN": 21.6, "PBEsol": 22.7, "LAK": 18.9}, {"member": "Rh(111)", "note": "It has one in each 100 Å².", "r²SCAN": 17.5, "PBEsol": 16.8, "LAK": 19.0}, {"member": "RhAl(110)", "note": "It has one in each 100 Å². Its own record has a doubt."}, {"member": "Ru(0001)", "note": "It has one in each 101 Å².", "r²SCAN": 46.4, "PBEsol": 46.3, "LAK": 46.7}, {"member": "RuAl(110)", "note": "It has one in each 101 Å².", "r²SCAN": 21.9, "PBEsol": 23.4, "LAK": 21.9}, {"member": "TiSi2(001)", "note": "It has one in each 157 Å². In this cell the flat bare face is reconstructed, with its outermost atoms 0.16 Å rms off the crystal's period. It may differ in another cell or when warm. Even the face's atoms over 4.8 Å from the defect moved by 0.23 Å rms, so its cross-section may include a change of the whole cell's reconstruction, and not be a lone defect's.", "r²SCAN": 81.1, "PBEsol": 82.6, "LAK": 81.4}, {"member": "W(110)", "note": "It has one in each 114 Å².", "r²SCAN": 38.7, "PBEsol": 37.4, "LAK": 41.9, "PBEsol+SOC": 40.6}]}, {"quantity": "the rise in resistivity times thickness for one defect on each nm², in µΩ cm nm", "methods_and_checks": ["Plane-wave PAW DFT in the DFT code gave the probabilities with which the face reflects each Bloch state at the Fermi level of a half-infinite crystal into each other one. Boltzmann's equation then gave what that costs a current along the face, with the crystal's own band velocities and one mean free path for all states. Nothing is fitted. Structures were relaxed in r²SCAN (with rVV10 under a sheet), in cells about 1 nm wide, but for steps and ordered layers. A learned potential first relaxed any defects and roughness, and annealed or melted any cover that was laid at random, which may have ordered. All methods share those structures. Faces and their endings were chosen by their geometry, and not by their energies. drift_lost is 0 for a face that keeps every electron's velocity along it, and 1 for a diffuse one, and it passes 1 where electrons are turned back. One minus it is the specularity that gives a thick film the same resistivity under Fuchs' boundary condition on this crystal's own Fermi surface. That isn't the one that the free-electron formula would fit, nor the share that keeps its wavevector. The added resistivity times the thickness is for one such face on a film that is much thicker than the mean free path, and doesn't depend on that path. Both are means over the current's directions in the face, unless one is named. A point defect's cross-section is the rise in drift_lost over the flat bare face's, times the area for each defect. The atoms are frozen. Left out are roughness on scales beyond the cell, any conduction by surface states or by a covering layer itself, collisions while an electron lingers at the face, and a thin film's own quantised bands. This method missed its lab check. The main method differed from 14 measured rises in resistivity of thin single-crystal films, of 6 elemental metals, by a factor of 1.8 on average (all too low), with a guessed roughness or cover and the other face diffuse. In the one magnet it was over fourfold too low. It differed from 12 measured effects of covering or roughening a face by a factor of 2.0 on average, and on differences between one metal's covers did hardly better than predicting none. Nearly all of those measurements are from one laboratory. No compound has a firm check. Earlier calculations of scattering at faces missed too. For adsorbates in eight small cells, a cutoff of 570 eV, a thicker slab and a denser self-consistent mesh each moved drift_lost by at most 1.5%, four times the summed k-points by at most 3% (but one bare face's by 7%), and a deeper and finer relaxation by at most 6%. Cells 1.5 times as wide moved it by at most 3% for four rough faces and by +13% for an oxidised one, and raised four lone adsorbates' cross-sections by 0 to 23%. A smearing of 0.2 eV can itself change a face's reflections. Quantum wave packets, in tight-binding models fitted to DFT, were run on wide unrelaxed films 4 to 10 nm thick, with a lifetime of 15 fs. Their rise over the bulk's resistivity was the following multiple of this model's for the same finite film: 1.07 to 1.4 for rough Cu(111) and Cu(100), 1.4 to 1.6 for rough Rh(111), 1.6 to 2.4 for rough Mo(100), 0.8 to 0.9 for flat Cu(111), 1.2 to 1.3 for flat Rh(111), and 1.6 to 1.9 for flat Mo(100). On flat Cu(100) they gave a rise of 2 to 4%, where this model gives under 0.5%."], "members": [{"member": "Cu(111)", "note": "It has one in each 89 Å². Its own record has a doubt.", "r²SCAN": 5.5, "PBEsol": 5.3, "LAK": 5.57}, {"member": "Al(111)", "note": "It has one in each 111 Å².", "r²SCAN": 3.56, "PBEsol": 3.18, "LAK": 3.72}, {"member": "Co(0001)"}, {"member": "CoAl(110)"}, {"member": "CoSi2(111), ending in Si that lies 0.77 Å above the next layer, of Co", "note": "It has one in each 147 Å².", "r²SCAN": 9.29, "PBEsol": 9.15, "LAK": 9.24}, {"member": "CuAl2(110), ending in Al that lies 1.35 Å above the next layer, of Al (cut 1)", "note": "It has one in each 163 Å². Its own record has a doubt.", "r²SCAN": 4.92, "PBEsol": 4.38, "LAK": 5.06}, {"member": "Ir(111)", "note": "It has one in each 102 Å².", "r²SCAN": 1.32, "PBEsol": 1.18, "LAK": 1.52, "PBEsol+SOC": 1.39}, {"member": "IrAl(110)", "note": "It has one in each 101 Å². Its own record has a doubt."}, {"member": "Mo(110)", "note": "It has one in each 112 Å².", "r²SCAN": 3.82, "PBEsol": 3.74, "LAK": 4.03}, {"member": "NiAl(110)", "note": "It has one in each 93 Å².", "r²SCAN": 5.51, "PBEsol": 5.77, "LAK": 5.19}, {"member": "NiSi(010)", "note": "It has one in each 114 Å².", "r²SCAN": 12.85, "PBEsol": 12.65, "LAK": 12.8}, {"member": "NiSi2(111), ending in Si that lies 0.78 Å above the next layer, of Ni", "note": "It has one in each 151 Å².", "PBEsol": 6.43, "LAK": 5.92}, {"member": "Rh(111)", "note": "It has one in each 100 Å².", "r²SCAN": 0.91, "PBEsol": 0.88, "LAK": 0.98}, {"member": "RhAl(110)", "note": "It has one in each 100 Å². Its own record has a doubt."}, {"member": "Ru(0001)", "note": "It has one in each 101 Å².", "r²SCAN": 3.32, "PBEsol": 3.33, "LAK": 3.35}, {"member": "RuAl(110)", "note": "It has one in each 101 Å².", "r²SCAN": 2.39, "PBEsol": 2.54, "LAK": 2.4}, {"member": "TiSi2(001)", "note": "It has one in each 157 Å². In this cell the flat bare face is reconstructed, with its outermost atoms 0.16 Å rms off the crystal's period. It may differ in another cell or when warm. Even the face's atoms over 4.8 Å from the defect moved by 0.23 Å rms, so its cross-section may include a change of the whole cell's reconstruction, and not be a lone defect's.", "r²SCAN": 13.33, "PBEsol": 13.62, "LAK": 13.32}, {"member": "W(110)", "note": "It has one in each 114 Å².", "r²SCAN": 5.63, "PBEsol": 5.02, "LAK": 6.85, "PBEsol+SOC": 6.4}]}]}